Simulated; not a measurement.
{"formula": "Ba4La2Cu7O15", "space_group": "Cmmm", "property": "band gap", "method": {"name": "HSE06, without phonons or spin–orbit coupling", "program": "dft", "known_error": "In our tests HSE06 left no gap in two magnets that are measured to have one of about 1 eV or more."}, "notes": ["The calculation keeps the crystal's symmetry, so it could miss a gap that needs orbitals or charges to order, or atoms to pair.", "The remaining notes are on the crystal's structure and ground state.", "Without a U, r²SCAN can turn an insulating oxide or halide with moments into a metal.", "r²SCAN can give a metal moments that are too large, or that the real one lacks, and can choose the wrong order."], "caution": "Some of these results are doubtful; see the notes after them.", "structure": {"cell": {"a": 3.9, "b": 50.882, "c": 3.912}, "sites": [["Ba", "4i", 0, 0.0413, 0], ["Ba", "4i", 0, 0.1892, 0], ["La", "4i", 0, 0.1155, 0], ["Cu", "2c", 0.5, 0, 0.5], ["Cu", "4j", 0, 0.2697, 0.5], ["Cu", "4j", 0, 0.3489, 0.5], ["Cu", "4j", 0, 0.4206, 0.5], ["O", "2d", 0, 0, 0.5], ["O", "4i", 0, 0.3531, 0], ["O", "4i", 0, 0.4157, 0], ["O", "4j", 0, 0.0849, 0.5], ["O", "4j", 0, 0.1466, 0.5], ["O", "4j", 0, 0.233, 0.5], ["O", "4j", 0, 0.3052, 0.5], ["O", "4j", 0, 0.4638, 0.5]], "relaxed_in": "r²SCAN", "starting_structure": "a guess, made by putting other elements into another crystal's structure, and relaxing or resizing it with learned potentials"}, "values": {"band_gap_eV": 0.0, "sizes_of_the_largest_moments_within_atomic_spheres_μB": {"Cu": 0.69}}, "ground_state": {"method": "r²SCAN", "program": "dft", "energy_above_hull_meV_per_atom": 2, "band_gap_eV": 0.0, "magnetic_order": "antiferromagnetic"}, "notes_on_the_results": {"notes": ["HSE06's run for the gap ends with other moments than the ground state's: the net moment per formula unit goes from 0.00 to 1.00 μB and the moment on one Cu goes from 0.02 to 0.48 μB."]}, "run_times": {"this_property": ["HSE06 single point with band energies, 2 runs (56 atoms, 9 k-points, bands at 3 k-points, spin-polarised): 3.7 to 5.2 min each on 32 vCPUs (Intel Xeon).", "PBEsol+U single point, 2 runs (56 atoms, 9 k-points, spin-polarised): 20 to 21 s each on 16 vCPUs (Intel Xeon).", "PBEsol+U search for the lowest filling of the orbitals (56 atoms, 9 k-points, spin-polarised, light settings): 82 s on 16 vCPUs (AMD EPYC).", "Together these used 5.3 vCPU-hours."]}}